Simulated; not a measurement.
{"formula": "Bi5Sb3", "space_group": "Cm", "property": "relaxed structure and formation energy", "method": {"name": "r²SCAN+rVV10", "program": "dft"}, "notes": ["A learned potential took the relaxation's first steps, and DFT finished it. No distortion of lower symmetry was looked for, except any that an order of spins or orbitals brings, so the crystal may be unstable against one.", "The values with spin–orbit coupling rest on a further run, with no atom moved. All the others leave it out. In our tests on four compounds of Pb, formation energies lay 0.12 eV per atom below measured enthalpies on average without the coupling, and 0.03 below with it.", "The hull is built from a list of measured and predicted phases of these elements, in the same method. Most of those were relaxed by a learned potential and then loosely by DFT, which in a few left the potential's cell as it was.", "Without spin–orbit coupling, which lowers free atoms of Tl, Pb, Bi and Po, the cohesive energy is too high.", "A label such as Bi1 counts that element's sites, in the structure's order.", "The formation energy is relative to rhombohedral Bi and rhombohedral Sb.", "Our list of phases has no other structure of this formula, so none was compared."], "caution": "Some of these results are doubtful; see the notes after them.", "values": {"formation_energy_eV_per_atom": -0.004, "energy_above_hull_meV_per_atom": null, "cohesive_energy_eV_per_atom": 2.64, "band_gap_eV": 0.0, "states_at_fermi_level_per_eV_per_atom": null, "unenhanced_sommerfeld_coefficient_mJ_per_K2_per_mol_of_atoms": null, "density_g_per_cm3": 8.64, "volume_Å3_per_atom": 33.87, "magnetic_order": "none", "formation_energy_with_spin_orbit_eV_per_atom": 0.016, "band_gap_with_spin_orbit_eV": 0.0, "states_at_fermi_level_with_spin_orbit_per_eV_per_atom": null, "dimensions_of_bonding": 3, "is_polar": true, "nearest_neighbours_Å": {"Bi–Sb": 2.99, "Bi–Bi": 3.06}, "neighbours": {"Bi1": "5 Sb (2 at 3.00, 1 at 3.43 and 2 at 3.51 Å) and 1 Bi at 3.07 Å", "Bi2": "6 Bi (3 at 3.06 to 3.07 and 3 at 3.45 to 3.52 Å) [octahedron, uneven bonds, angles 79 to 95°]", "Bi3": "5 Sb (3 at 3.00 and 2 at 3.52 Å) and 1 Bi at 3.52 Å", "Bi4": "4 Sb (2 at 2.99 to 3.00 and 2 at 3.51 to 3.52 Å) and 2 Bi at 3.06 and 3.45 Å", "Sb1": "6 Bi (3 at 2.99 to 3.00 and 3 at 3.43 to 3.52 Å) [octahedron, uneven bonds, angles 79 to 95°]", "Sb2": "6 Bi (3 at 3.00, 2 at 3.51 and 1 at 3.52 Å) [octahedron, uneven bonds, angles 78 to 96°]"}, "lowest_mixture_of_other_formulas": null, "energy_above_that_mixture_meV_per_atom": null}, "structure": {"cell": {"a": 9.416, "b": 8.91, "c": 7.711, "beta": 123.11}, "sites": [["Bi", "2a", 0, 0, 0], ["Bi", "2a", 0.2055, 0, 0.4756], ["Bi", "2a", 0.5049, 0, 0.0134], ["Bi", "4b", 0.0025, 0.2528, 0.5104], ["Sb", "2a", 0.7014, 0, 0.4772], ["Sb", "4b", 0.2001, 0.2506, 0.9743]], "relaxed_in": "r²SCAN+rVV10", "before_relaxation": {"source": "a guess, made by putting other elements into another crystal's structure, and relaxing or resizing it with learned potentials", "space_group": "Cm", "cell": {"a": 9.641, "b": 8.9, "c": 7.696, "beta": 122.29}, "sites": [["Bi", "2a", 0, 0, 0], ["Bi", "2a", 0.2017, 0, 0.4735], ["Bi", "2a", 0.5054, 0, 0.0142], ["Bi", "4b", 0.0028, 0.2541, 0.5108], ["Sb", "2a", 0.6958, 0, 0.4752], ["Sb", "4b", 0.1928, 0.2503, 0.9694]]}}, "notes_on_the_results": {"notes": ["The relaxed crystal is itself among the listed phases, one built by analogy with a form of Sc₄BiSb₃.", "No moments survive from a start with parallel spins.", "It has no gap, as the valence and conduction bands overlap, by at least 0.14 eV.", "With spin–orbit coupling it has no gap, as the valence and conduction bands overlap by at least 0.03 eV. Without it there is none, as they overlap by at least 0.14 eV. The two overlaps come from different k-points, so a change in them needn't all be the coupling's.", "Its bands, in r²SCAN+rVV10, touch or overlap only slightly, and that functional can close a real gap.", "No value is given for the states at the Fermi level or the Sommerfeld coefficient, since the k-mesh may be too coarse for them."], "on_the_method": {"known_error": "On compounds with a large volume per atom in our tests, it missed measured formation enthalpies by 0.06 eV per atom and volumes by 1.7% on average. Its competing phases and elements may have used any of our builds. Put on one zero, their energies agreed within 0.13 meV per atom in nine of ten, but about one magnetic run in fifty ended in another state."}}, "run_times": {"relaxation_and_ground_state": ["The learned potential PET-MAD, first guess at the structure, which DFT may not use (8 atoms): 10 s on 4 vCPUs (AMD EPYC).", "r²SCAN+rVV10 single point, 2 runs (8 atoms): 12 s (128 k-points, light settings) and 18 s (32 k-points, spin-polarised) on 4 vCPUs (AMD EPYC).", "r²SCAN+rVV10 single point (8 atoms, 128 k-points, spin-polarised, light settings): 14 s on 16 vCPUs (AMD EPYC).", "r²SCAN+rVV10 relaxation, 2 runs (8 atoms): 23 s (147 k-points, 8 steps) and 41 s (360 k-points, 7 steps) on 16 vCPUs (AMD EPYC).", "r²SCAN+rVV10 single point with band energies, 3 runs (8 atoms, 180 k-points): from 13 s (bands at 60 k-points) to 20 s (bands at 227 k-points) on 16 vCPUs (AMD EPYC), summing to 46 s.", "r²SCAN+rVV10 single point with density of states (8 atoms, 75 k-points, 600-point k-mesh for the density of states): 26 s on 16 vCPUs (AMD EPYC).", "r²SCAN+rVV10+SOC single point with density of states (8 atoms, 75 k-points, 600-point k-mesh for the density of states): 3.1 min on 16 vCPUs (AMD EPYC).", "r²SCAN+rVV10+SOC single point with band energies (8 atoms, 75 k-points, bands at 12 k-points): 20 s on 16 vCPUs (AMD EPYC).", "Together these used 97 vCPU-minutes."]}}